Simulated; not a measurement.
{"formula": "ZnAu2F8", "space_group": "P2_1/c", "property": "point defect", "of": {"defect": "Zn on Au's site"}, "method": {"name": "DD-RSH-CAM supercell at one k-point, with the atoms held where r²SCAN left them after a search in PBEsol, and corrected for its size", "program": "VASP 6.6.1, with our DFT code for the band gap and the permittivities, and pydefect 0.10.1 for the correction"}, "notes": ["Charges from +1 to −1 were calculated, in a supercell of 88 atoms whose images lie 11.0 Å apart. There, at one mean-value k-point, away from Γ, VASP relaxed nine defect structures with PBEsol, and then, with r²SCAN, the best at each charge that the defect held. A relaxation stops, often at its first step in the second functional, once it is predicted to gain under 4 meV more in the first or 8 meV in the second, and that gain is counted. One that runs out of steps may have up to 50 meV left. The size correction (after Kumagai and Oba) uses a static permittivity of 4.1 to 6.7 by axis.", "Only the nearest neighbours are listed, so longer bonds may be left out.", "The remaining notes are on the crystal's structure and ground state.", "In our tests on compounds of Rh, Ir, Pd, Pt or Au with oxygen or a halogen, the gap in r²SCAN was typically 30 to 50% narrower than HSE06's, which may itself be too wide."], "caution": "Some of these results are doubtful; see the notes after them.", "structure": {"cell": {"a": 5.517, "b": 5.509, "c": 10.777, "beta": 109.73}, "sites": [["Zn", "2a", 0, 0, 0], ["Au", "4e", 0.3673, 0.2057, 0.3367], ["F", "4e", 0.0674, 0.1004, 0.1914], ["F", "4e", 0.1657, 0.2052, 0.4561], ["F", "4e", 0.329, 0.6902, 0.5199], ["F", "4e", 0.4357, 0.7006, 0.2783]], "relaxed_in": "r²SCAN", "starting_structure": "a measured one from the Crystallography Open Database"}, "values": {"host_band_gap_eV": 7.12, "stable_charges": [0, -1], "further_charges_may_be_stable": true, "transition_levels": [{"charges": "0/-1", "above_valence_band_eV": 3.28, "below_conduction_band_eV": 3.84}]}, "ground_state": {"method": "r²SCAN", "program": "our DFT code", "energy_above_hull_meV_per_atom": 0, "magnetic_order": "none"}, "notes_on_the_results": {"notes": ["VASP then ran DD-RSH-CAM on three of the defect's structures and on the perfect cell, with the atoms held. Those are the states that were stable in r²SCAN or might become so, and the hybrid hasn't tested any other charge. The valence-band top is the perfect cell's highest level, moved by r²SCAN's step from its k-point to the true top, and the gap of 7.1 eV is DD-RSH-CAM's by our DFT code. These values leave out spin–orbit coupling, which narrows the ground state's gap by 0.09 eV. DD-RSH-CAM's share of exact exchange falls from 100% at short range to 35% at long range, which is the inverse of the crystal's electronic permittivity, and is half way between at 0.4 Å. Where a band edge is made of d levels whose shell isn't full, DD-RSH-CAM's gap can be far too wide: by 1 to 3 eV in the monoxides from MnO to NiO (Liu et al., 2020, J. Phys.: Condens. Matter 32, 015502). In our tests it is 0.7 eV too wide in TiO₂, whose shell is empty, and in LiCoO₂, whose cobalt has no moment, it is 6.5 eV where HSE06 gives 4.2.", "As the Fermi level rises through the gap, the defect's charge goes from 0 to −1. (0/−1) lies 3.28 eV above the valence-band top and 3.84 eV below the conduction-band bottom. No positive state was found to be stable in the gap (but no starting structure put a second hole into the first one's distortion).", "Counting from the valence-band top, the study from r²SCAN's energies, in HSE06's gap of 3.9 eV, has (0/−1) at 2.29 eV. That puts (0/−1) 1.63 eV below HSE06's conduction-band bottom. That study's energy at a charge of 0 isn't plain r²SCAN's, whose self-interaction tends to spread a carrier. The trapped hole's energy is taken from its orbital, as calculated in the same structure without that carrier.", "At a charge of −1, it has 4 F at 1.88 to 1.98 Å, where Au had 4 F at 1.90 to 1.96 Å. At a charge of 0, with one unpaired electron and 70% of the atoms' spin on one F, it has 5 F at 1.89 to 2.18 Å, where Au had 4 F at 1.90 to 1.96 Å.", "At a charge of 0, DD-RSH-CAM leaves a force of 3.1 eV/Å, net of any in the perfect cell, on an atom, so that state might gain up to some tenths of an eV by relaxing. With self-interaction taken out, the study in r²SCAN traps a hole 2.29 eV from the valence-band top, at a charge of 0. Methods can differ by half an eV or more on such a carrier, even on one structure.", "The remaining notes are on the crystal's structure and ground state.", "Learned potentials relaxed some other structures of this formula and put them higher, and DFT didn't calculate them, so one may still be lower."], "on_the_method": {"known_error": "This sort of defect wasn't checked systematically, but donors' levels deeper than 0.1 eV were 0.4 eV from measured ones on average, and anion vacancies' 0.2 eV."}}, "run_times": {"this_property": ["Our DFT code, r²SCAN DFPT permittivity and Born charges with their ground state (22 atoms, 48 k-points, further k-points of its own for the field's response): 40 s on 16 vCPUs (AMD EPYC).", "Our DFT code, RPA@r²SCAN dielectric matrix at one q-point with its ground state (22 atoms, 2 k-points, 1,286 empty bands, 150 eV screening cutoff): 33 s on 16 vCPUs (AMD EPYC).", "Our DFT code, DD-RSH-CAM single point (22 atoms, 32 k-points): 1.8 min on 16 vCPUs (AMD EPYC).", "Our DFT code, DD-RSH-CAM's screened stand-in single point with band energies (22 atoms, 32 k-points, bands at 1 k-point): 2.1 min on 16 vCPUs (AMD EPYC).", "Our DFT code, r²SCAN single point (22 atoms, 36 k-points): 16 s on 4 vCPUs (AMD EPYC).", "Our DFT code, HSE06 single point with band energies (22 atoms, 32 k-points, bands at 1 k-point): 2.0 min on 16 vCPUs (AMD EPYC).", "Our DFT code, r²SCAN single point with band energies (22 atoms, 72 k-points, bands at 4 k-points): 27 s on 4 vCPUs (AMD EPYC).", "Our DFT code, r²SCAN DFPT Γ-point phonons, permittivity and Born charges with their ground state (22 atoms, 48 k-points, further k-points of its own for the field's response): 1.8 min on 16 vCPUs (AMD EPYC).", "pydefect, finite-size charge corrections, 16 runs: 2 to 3 s each on 4 vCPUs, summing to 40 s.", "Its runs, timed or not, include those on the perfect crystal, and the semilocal search for the defect's structures."]}}